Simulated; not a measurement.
{"formula": "HfZr2NiCu2Al3", "space_group": "Amm2", "property": "relaxed structure and formation energy", "method": {"name": "r²SCAN", "program": "dft", "known_error": "On alloys and other crystals with few anions or none in our tests, it missed measured formation enthalpies by 0.05 eV per atom and volumes by 1.5% on average. Its competing phases and elements may have used any of our builds. Put on one zero, their energies agreed within 0.13 meV per atom in nine of ten, but about one magnetic run in fifty ended in another state."}, "notes": ["A learned potential took the relaxation's first steps, and DFT finished it. No distortion of lower symmetry was looked for, except any that an order of spins or orbitals brings, so the crystal may be unstable against one.", "The values with spin–orbit coupling rest on a further run, with no atom moved. All the others leave it out.", "The hull is built from a list of measured and predicted phases of these elements, in the same method. Most of those were relaxed by a learned potential and then loosely by DFT, which in a few left the potential's cell as it was.", "In our tests the cohesive energies of 22 transition metals missed by 0.4 eV per atom on average, and a compound carries its elements' errors in proportion.", "The states at the Fermi level are averaged over about 0.1 eV.", "A label such as Al1 counts that element's sites, in the structure's order.", "The formation energy is relative to hcp Hf, ω-Zr (lower in r²SCAN than its usual form), ferromagnetic fcc Ni, fcc Cu and fcc Al.", "Our list of phases has no other structure of this formula, so none was compared."], "values": {"formation_energy_eV_per_atom": -0.562, "energy_above_hull_meV_per_atom": 0, "cohesive_energy_eV_per_atom": 5.11, "band_gap_eV": 0.0, "states_at_fermi_level_per_eV_per_atom": 0.44, "unenhanced_sommerfeld_coefficient_mJ_per_K2_per_mol_of_atoms": 1.04, "density_g_per_cm3": 7.19, "volume_Å3_per_atom": 16.11, "magnetic_order": "none", "formation_energy_with_spin_orbit_eV_per_atom": -0.562, "band_gap_with_spin_orbit_eV": 0.0, "states_at_fermi_level_with_spin_orbit_per_eV_per_atom": 0.45, "dimensions_of_bonding": 3, "is_polar": true, "nearest_neighbours_Å": {"Cu–Al": 2.5, "Ni–Al": 2.53, "Hf–Ni": 2.64, "Zr–Ni": 2.68}, "neighbours": {"Hf": "1 Ni at 2.64 Å, 4 Cu at 2.77 Å, 6 Al (2 at 3.01 and 4 at 3.05 Å) and 4 Zr (2 at 3.39 and 2 at 3.41 Å)", "Zr": "1 Ni at 2.68 Å, 4 Cu (2 at 2.80 and 2 at 2.81 Å), 6 Al (2 at 3.00, 2 at 3.05 and 2 at 3.06 Å), 2 Hf at 3.39 and 3.41 Å and 2 Zr at 3.41 Å", "Ni": "6 Al (4 at 2.53 and 2 at 2.56 Å), 1 Hf at 2.64 Å and 2 Zr at 2.68 Å", "Cu": "3 Al (1 at 2.50, 1 at 2.51 and 1 at 2.52 Å), 2 Hf at 2.77 Å and 4 Zr (2 at 2.80 and 2 at 2.81 Å)", "Al1": "2 Cu at 2.50 Å, 2 Ni at 2.56 Å, 2 Al at 2.74 Å, 2 Hf at 3.01 Å and 4 Zr at 3.05 Å", "Al2": "2 Cu at 2.51 and 2.52 Å, 2 Ni at 2.53 Å, 2 Al at 2.73 and 2.74 Å, 4 Zr (2 at 3.00 and 2 at 3.06 Å) and 2 Hf at 3.05 Å"}, "shortest_distances_of_other_pairs_Å": {"Cu–Cu": 3.7, "Hf–Hf": 3.97, "Ni–Ni": 3.97}, "lowest_mixture_of_other_formulas": [{"formula": "Zr3NiCu2Al3", "space_group": "P-62m", "share_of_atoms": 0.667, "formation_energy_eV_per_atom": -0.569, "structure_is_from": "OQMD"}, {"formula": "Hf3NiCu2Al3", "space_group": "P-62m", "share_of_atoms": 0.333, "formation_energy_eV_per_atom": -0.545, "structure_is_from": "OQMD"}], "energy_above_that_mixture_meV_per_atom": 0}, "structure": {"cell": {"a": 3.971, "b": 11.204, "c": 6.519}, "sites": [["Hf", "2a", 0, 0, 0], ["Zr", "4d", 0, 0.2053, 0.3853], ["Ni", "2a", 0, 0, 0.5953], ["Cu", "4e", 0.5, 0.1649, 0.0894], ["Al", "2b", 0.5, 0, 0.3479], ["Al", "4e", 0.5, 0.1219, 0.712]], "relaxed_in": "r²SCAN", "before_relaxation": {"source": "a calculated one from the Open Quantum Materials Database", "space_group": "Amm2", "cell": {"a": 3.985, "b": 11.287, "c": 6.576}, "sites": [["Hf", "2a", 0, 0, 0], ["Zr", "4d", 0, 0.2046, 0.3871], ["Ni", "2a", 0, 0, 0.5976], ["Cu", "4e", 0.5, 0.1645, 0.0904], ["Al", "2b", 0.5, 0, 0.3487], ["Al", "4e", 0.5, 0.1225, 0.7134]]}}, "notes_on_the_results": {"notes": ["No lower state came from starting with parallel or opposed spins."]}, "run_times": {"relaxation_and_ground_state": ["The learned potential PET-OMat, first guess at the structure, which DFT may not use (9 atoms): 11 s on 4 vCPUs (AMD EPYC).", "r²SCAN single point, 8 runs (9 atoms): from 13 s (224 k-points, light settings) to 35 s (224 k-points, spin-polarised, light settings) on 4 vCPUs, summing to 2.8 min.", "r²SCAN single point, 4 runs (18 atoms, spin-polarised, light settings): from 19 s to 22 s (both of those: 128 k-points) on 16 vCPUs (AMD EPYC), summing to 81 s.", "r²SCAN relaxation (9 atoms, 288 k-points, 5 steps): 14 s on 16 vCPUs (AMD EPYC).", "r²SCAN single point with band energies (9 atoms, 300 k-points, bands at 247 k-points): 14 s on 16 vCPUs (AMD EPYC).", "r²SCAN single point with density of states (9 atoms, 150 k-points, 1,200-point k-mesh for the density of states): 14 s on 16 vCPUs (AMD EPYC).", "r²SCAN+SOC single point with density of states (9 atoms, 150 k-points, 1,200-point k-mesh for the density of states): 40 s on 16 vCPUs (AMD EPYC).", "Together these used 55 vCPU-minutes."]}}